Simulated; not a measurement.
{"formula": "RbC4O2N2H3S", "space_group": "C2/m", "property": "electric field gradients and quadrupole couplings", "method": {"name": "r²SCAN", "program": "dft", "known_error": "In our tests on 74 crystals, 83 quadrupole couplings of various elements lay typically 10% from the measured ones, and within 25% four times in five, though small ones can be far off."}, "notes": ["The gradients are for atoms at rest. Vzz is the tensor's principal value of largest size. A coupling is the size of eQVzz/h, for the isotope's tabulated quadrupole moment Q (Stone, IAEA, INDC(NDS)-0833, 2021). A site's number counts its element's sites in the structure's order.", "Our tests had no ²H, and no ¹⁴N in a molecule. Where water or a CH₃, NH₃ or NH₄ group turns, a measured coupling is an average, and can be far smaller.", "The remaining notes are on the crystal's structure and ground state.", "The gap in r²SCAN is typically 20 to 30% too narrow, by our tests."], "caution": "Some of these results are doubtful; see the notes after them.", "structure": {"cell": {"a": 7.691, "b": 11.765, "c": 7.581, "beta": 100.38}, "sites": [["Rb", "4g", 0, 0.2501, 0], ["C", "4i", 0.1763, 0, 0.7187], ["C", "4i", 0.2737, 0, 0.3825], ["C", "8j", 0.2075, 0.1032, 0.6396], ["O", "8j", 0.197, 0.2003, 0.7077], ["N", "8j", 0.2447, 0.4025, 0.5295], ["H", "4i", 0.1381, 0, 0.8487], ["H", "8j", 0.2258, 0.3268, 0.5931], ["S", "4i", 0.3151, 0, 0.1709]], "relaxed_in": "r²SCAN", "starting_structure": "a measured one from the Crystallography Open Database"}, "values": {"sites": {"Rb": {"Vzz_1e21_V_per_m2": -4.01, "asymmetry": 0.64, "isotope": "87Rb", "quadrupole_coupling_size_MHz": 12.9, "highest_NQR_line_MHz": 6.9}, "C1": {"Vzz_1e21_V_per_m2": -0.31, "asymmetry": 0.88}, "C2": {"Vzz_1e21_V_per_m2": 2.56, "asymmetry": 0.64}, "C3": {"Vzz_1e21_V_per_m2": -3.13, "asymmetry": 0.77}, "O": {"Vzz_1e21_V_per_m2": -12.1, "asymmetry": 0.94, "isotope": "17O", "quadrupole_coupling_size_MHz": 7.48, "highest_NQR_line_MHz": 2.0}, "N": {"Vzz_1e21_V_per_m2": -5.44, "asymmetry": 0.62, "Vzz_axis": "at 88° to the line to its nearest atom, an H", "isotope": "14N", "quadrupole_coupling_size_MHz": 2.69, "highest_NQR_line_MHz": 2.43}, "H1": {"Vzz_1e21_V_per_m2": 2.96, "asymmetry": 0.12, "isotope": "2H", "quadrupole_coupling_size_MHz": 0.205, "highest_NQR_line_MHz": 0.16}, "H2": {"Vzz_1e21_V_per_m2": 2.48, "asymmetry": 0.21, "isotope": "2H", "quadrupole_coupling_size_MHz": 0.172, "highest_NQR_line_MHz": 0.138}, "S": {"Vzz_1e21_V_per_m2": 21.5, "asymmetry": 0.57, "isotope": "33S", "quadrupole_coupling_size_MHz": 36.1, "highest_NQR_line_MHz": 19.0}}}, "ground_state": {"method": "r²SCAN", "program": "dft", "energy_above_hull_meV_per_atom": 78, "magnetic_order": "none"}, "notes_on_the_results": {"notes": ["By Löwdin's projections, N's p orbital along the axis of Vzz holds 1.53 electrons, and the two across it 1.25 each on average. These counts move charge from anions to cations, so they compare only between sites with like neighbours, and to about 0.03 electron. In our tests such counts followed large changes of a gradient, but not always those of about 10%.", "Where the asymmetry is near 1, Vzz's sign and axis say little."]}, "run_times": {"this_property": ["r²SCAN single point with electric field gradients (26 atoms, 128 k-points): 8 s on 16 vCPUs (AMD EPYC).", "r²SCAN single point (26 atoms, 128 k-points): 12 s on 16 vCPUs (AMD EPYC).", "Together these used 5.3 vCPU-minutes."]}}